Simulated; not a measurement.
{"formula": "C5H5F3N2O3", "space_group": "P2_1/c", "property": "spin–orbit splittings at the band edges", "method": {"name": "r²SCAN with spin–orbit coupling", "program": "dft", "known_error": "In our tests on 11 semiconductors with no atom heavier than tellurium, r²SCAN's split-off energies were typically 5% under the measured ones (in Carrier and Wei, arXiv:cond-mat/0403409), while its gaps are usually too narrow, and its spin splittings have had only one test against measurement (Sakano et al., arXiv:1205.3005)."}, "notes": ["The bands, and so the gap, were made self-consistent with spin–orbit coupling, with no atom moved.", "The crystal has an inversion, which with time reversal keeps every level twofold, so no band's spins are split.", "Coordinates of k are in the reciprocal axes of the conventional cell.", "The remaining notes are on the crystal's structure and ground state.", "In a crystal of molecules, the gap in r²SCAN+rVV10 was typically 35 to 45% narrower than by G₀W₀ in our tests."], "structure": {"cell": {"a": 4.891, "b": 7.003, "c": 20.056, "beta": 93.71}, "sites": [["C", "4e", 0.0169, 0.2439, 0.0547], ["C", "4e", 0.0566, 0.1046, 0.3133], ["C", "4e", 0.1267, 0.5691, 0.8552], ["C", "4e", 0.3221, 0.6943, 0.84], ["C", "4e", 0.3592, 0.6348, 0.3794], ["H", "4e", 0.1837, -0.0061, 0.5813], ["H", "4e", 0.1877, 0.4936, 0.4585], ["H", "4e", 0.4208, 0.7087, 0.5884], ["H", "4e", 0.4481, 0.6711, 0.7986], ["H", "4e", 0.4437, 0.1736, 0.4658], ["O", "4e", 0.1693, 0.2171, 0.0088], ["O", "4e", 0.4125, 0.6676, 0.0654], ["O", "4e", 0.4665, 0.0122, 0.1294], ["N", "4e", 0.0362, 0.0953, 0.593], ["N", "4e", 0.1792, 0.6158, 0.4298], ["F", "4e", 0.0337, 0.2618, 0.3505], ["F", "4e", 0.1888, 0.5768, 0.2202], ["F", "4e", 0.2401, 0.1377, 0.2685]], "relaxed_in": "r²SCAN+rVV10", "starting_structure": "a measured one from the Crystallography Open Database"}, "values": {"r²SCAN_gap_without_the_coupling_eV": 3.64, "r²SCAN_gap_with_the_coupling_eV": 3.64, "valence_top_at": "zone-boundary point k = (0.5, 0, 0)", "conduction_bottom_at": "near k = (0.5, 0.33, 0)", "valence_spin_splitting_meV": 0, "valence_spin_splitting_coefficient_α_eV_Å": 0, "conduction_spin_splitting_meV": 0, "conduction_spin_splitting_coefficient_α_eV_Å": 0}, "ground_state": {"method": "r²SCAN+rVV10", "program": "dft", "energy_above_hull_meV_per_atom": 155, "magnetic_order": "none"}, "notes_on_the_results": {"notes": ["Without the coupling, neither edge is a threefold level that lies clear of the other bands, so no split-off energy is given.", "The remaining notes are on the crystal's structure and ground state.", "Its volume ends 7% smaller than in the measured structure from which it began. The calculation leaves out thermal and zero-point expansion."]}, "run_times": {"this_property": ["r²SCAN single point, 2 runs (72 atoms): 20 s (18 k-points) and 28 s (60 k-points) on 16 vCPUs (Intel Xeon).", "r²SCAN single point with band energies, 2 runs (72 atoms, 18 k-points): 42 s (bands at 32 k-points) and 50 s (bands at 58 k-points) on 16 vCPUs (Intel Xeon).", "r²SCAN+SOC single point with band energies (72 atoms, 18 k-points, with a search for the band edges over many further k-points): 51 s on 16 vCPUs (Intel Xeon).", "Together these used 51 vCPU-minutes."]}}